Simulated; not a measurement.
{"formula": "In2Se3", "space_group": "P-3m1", "property": "infrared spectrum", "method": {"name": "r²SCAN+rVV10, from the harmonic vibrations at Γ and the Born charges, with the response to a field in r²SCAN", "program": "dft", "known_error": "In our tests of r²SCAN on 200 measured infrared and Raman lines of 41 crystals, half of the frequencies were within 1.6% and nine in ten within 7%, soft ones worst, but no intensity was compared with a measurement."}, "notes": ["By symmetry, the optical modes are 2A1g + 2Eg, seen in Raman spectra alone; and 2A2u + 2Eu, seen in infrared spectra alone.", "The lines are at their harmonic, transverse frequencies, and a negative one is imaginary. Stability away from Γ wasn't calculated. Intensities are areas, averaged over directions and for a mole of the formula as it's written. A relative one has the largest as 100, and is null where symmetry forbids the line. Brackets give the direction of the field that is absorbed. Only the main shares of the kinetic energy are given. A line with no motion named may still stretch bonds.", "The remaining notes are on the crystal's structure and ground state.", "A real form can lie above another if it is made at high pressure or temperature. DFT can also misrank two forms, as r²SCAN puts rutile above anatase, and hcp Co above bcc."], "caution": "Some of these results are doubtful; see the notes after them.", "values": {"infrared_active_lines": 4, "strongest_line_cm-1": null}, "structure": {"cell": {"a": 3.955, "c": 9.548}, "sites": [["In", "2d", "1/3", "2/3", 0.1947], ["Se", "1a", 0, 0, 0], ["Se", "2d", "1/3", "2/3", 0.6661]], "relaxed_in": "r²SCAN+rVV10", "starting_structure": "a calculated one from the Materials Project"}, "ground_state": {"method": "r²SCAN+rVV10", "program": "dft", "energy_above_hull_meV_per_atom": 20, "magnetic_order": "none"}, "notes_on_the_results": {"notes": ["In r²SCAN+rVV10 the gap is only 0.28 eV, under the 0.3 eV that we ask of an infrared spectrum. So the spectrum's numbers are only as calculated, and the instability is unsure too. None but the number of lines counts as a value.", "The Born charges, as means over directions and each element's atoms, are 3.48 for In and −2.32 for Se.", "An imaginary frequency means that in r²SCAN+rVV10 the crystal would distort along that vibration. Moving the atoms along the vibration at 75i cm⁻¹ would lower the space group to Cm or C2, or further, depending on how its components are combined.", "The remaining notes are on the crystal's structure and ground state.", "The crystal lies 20 meV per atom above another structure of this formula, one built by analogy with a form of In₂S₃, in space group I4_1/amd.", "In r²SCAN+rVV10, a gap as narrow as this crystal's is often half the real one, or less."]}, "run_times": {"this_property": ["r²SCAN+rVV10 finite-difference Γ-point phonons with their ground state (5 atoms, 243 k-points): 61 s on 16 vCPUs (AMD EPYC).", "r²SCAN DFPT permittivity and Born charges with their ground state (5 atoms, 243 k-points, 1,176-point k-mesh for the field's response in a reduced basis): 3.1 min on 16 vCPUs (Intel Xeon).", "Together these used 66 vCPU-minutes."]}}